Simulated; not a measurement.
{"formula": "Al3.75Ir0.25C3", "space_group": "R-3m", "property": "random alloy", "of": {"alloy": "(Al1-xIrx)4C3", "x": 0.062}, "method": {"name": "r²SCAN on a special quasirandom cell of 56 atoms, at 0 K and without the entropy of mixing; the gap is HSE06's without spin–orbit coupling, from that cell's highest filled level to its lowest empty one", "program": "The DFT code, and icet 4.0 for the arrangement", "known_error": "In our tests on nine compounds of Pd, Pt or Ir without moments, none an oxide, fluoride or chloride, HSE06 missed the measured gap by 0.3 eV on average, either way."}, "notes": ["The gap is that of one small arrangement, whose outermost levels may lie on a few atoms, so it can differ in a larger cell.", "In our tests two codes' mixing energies differed by up to 1.3 meV per atom, which here would be 0.04 eV in the interaction parameter.", "Spin–orbit coupling is left out, which may narrow the gap.", "The cell holds only 2 Ir atoms, so it is a rough stand-in for a random alloy.", "The distances are means over each shared site's 4 nearest atoms.", "Ir could take 2 kinds of site, and which it prefers wasn't sought.", "The formation energy is relative to fcc Al, fcc Ir and graphite."], "caution": "Some of these results are doubtful; see the notes after them.", "structure": {"cell": {"a": 3.374, "c": 24.697}, "sites": [[{"Al": 0.938, "Ir": 0.062}, "6c", 0, 0, 0.1293], [{"Al": 0.938, "Ir": 0.062}, "6c", 0, 0, 0.2954], ["C", "3a", 0, 0, 0], ["C", "6c", 0, 0, 0.2165]], "relaxed_in": "r²SCAN", "starting_structure": "one between the relaxed Al4C3 and Ir4C3, both begun in the structure of Al4C3, which is a measured one from the Crystallography Open Database"}, "values": {"band_gap_eV": 1.0, "mixing_energy_meV_per_atom": 62.9, "interaction_parameter_eV_per_shared_site": 1.878, "formation_energy_eV_per_atom": -0.095, "net_spin_moment_μB_per_atom": 0.0, "density_g_per_cm3": 3.79, "volume_Å3_per_atom": 11.6, "volume_above_vegards_law_percent": 0.6, "mean_nearest_neighbour_distances_Å": {"Al–C": 2.06, "Ir–C": 2.18}}, "ground_state": {"method": "r²SCAN", "program": "dft", "energy_above_hull_meV_per_atom": 179}, "notes_on_the_results": {"notes": ["Ir4C3 keeps this space group, but differs much from Al4C3 in its atoms' places or its cell's shape, and the mixing energy and Vegard's law are taken from that form.", "By a learned potential, Ir4C3 would distort in this structure and gain 155 meV per atom. Its energy and volume leave that out, while the alloy's cell was free to distort, so the mixing energy may be too low, and the departure from Vegard's law may be the distortion's.", "Among measured and predicted phases the hull is of Al4C3 (R-3m), Ir2Al5 (P6_3/mmc) and C, and lies 116 meV per atom below those end members.", "Neither end member was found to have moments, and the cell was started with parallel spins on Ir. Another cell, which was started without spin, gave a mixing energy of 62.9 meV per atom, at x = 0.0625. No other start was tried, so a lower state may exist.", "The cell ended with next to no moment.", "The structure is the supercell's average, in Al4C3's symmetry, and the atoms lie up to 0.53 Å from its sites. A learned potential took the relaxation's first steps, and DFT finished it."]}, "run_times": {"this_property": ["r²SCAN single point, 2 runs (7 atoms): 3 s (121 k-points, spin-polarised) and 3 s (578 k-points) on 4 vCPUs (AMD EPYC).", "r²SCAN relaxation (7 atoms, 121 k-points, 5 steps): 3 s on 4 vCPUs (AMD EPYC).", "r²SCAN single point with band energies, 2 runs (7 atoms, 121 k-points): 3 s (bands at 95 k-points) and 9 s (bands at 22 k-points) on 4 vCPUs.", "The learned potential PET-MAD, first guess at the structure, which DFT may not use (7 atoms): 15 s on 4 vCPUs (AMD EPYC).", "r²SCAN single point, 10 runs: from 6 s (7 atoms, 121 k-points, spin-polarised) to 16 s (14 atoms, 256 k-points, spin-polarised, light settings) on 4 vCPUs (AMD EPYC), summing to 95 s.", "r²SCAN single point, 4 runs: from 11 s (14 atoms, 216 k-points, spin-polarised, light settings) to 92 s (56 atoms, 150 k-points) on 16 vCPUs (AMD EPYC), summing to 3.3 min.", "r²SCAN relaxation, 3 runs (7 atoms): from 6 s (196 k-points, 3 steps) to 15 s (432 k-points, 6 steps) on 4 vCPUs (AMD EPYC), summing to 35 s.", "r²SCAN relaxation, 4 runs: from 10 s (7 atoms, 1,024 k-points, 4 steps) to 4.1 min (56 atoms, 72 k-points, spin-polarised, 7 steps) on 16 vCPUs (AMD EPYC), summing to 9.2 min.", "r²SCAN single point with band energies (7 atoms, 675 k-points, bands at 276 k-points): 17 s on 4 vCPUs (AMD EPYC).", "r²SCAN single point with band energies, 2 runs (56 atoms, 48 k-points): 65 s (bands at 59 k-points) and 96 s (bands at 126 k-points) on 16 vCPUs (AMD EPYC).", "The learned potential PET-OMat, relaxations of the shaken end members, with the choice of their supercell (56 atoms): 3.0 min on 4 vCPUs (AMD EPYC).", "icet and the learned potential PET-OMat, search for a special quasirandom structure, and its relaxation to start DFT from (56 atoms): 25 s on 4 vCPUs (Intel Xeon).", "r²SCAN relaxation, unconverged, 2 runs (56 atoms, 72 k-points, 6 steps): 1.9 min and 4.5 min (spin-polarised) on 16 vCPUs (AMD EPYC).", "HSE06 single point with band energies (56 atoms, 18 k-points, bands at 5 k-points): 54 s on 32 vCPUs (AMD EPYC).", "Together these used 6.6 vCPU-hours.", "Its runs, timed or not, include those on its pure end members."]}}